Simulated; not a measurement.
{"formula": "Rb2Pd3Se4", "space_group": "Fddd", "property": "point defect", "of": {"defect": "As on Se's site"}, "method": {"name": "r²SCAN+rVV10 supercell at one k-point, searched from several starting structures in PBEsol, corrected for its size, and set against HSE06's band edges", "program": "VASP 6.6.1, with our DFT code for the band edges and the permittivity, and pydefect 0.10.1 for the correction", "known_error": "Twenty-four acceptors' levels were 0.26 eV from measured ones on average, and mostly too deep; formation energies were 0.5 eV off for Schottky and Frenkel pairs, nearly all in halides, and a like calculation of neutral oxygen vacancies was 0.8 eV off."}, "notes": ["Charges from +1 to −1 were calculated, in a supercell of 54 atoms whose images lie 11.0 Å apart. There, at one mean-value k-point, away from Γ, VASP relaxed nine defect structures with PBEsol, and then, with r²SCAN+rVV10, the best at each charge that the defect held. A relaxation stops, often at its first step in the second functional, once it is predicted to gain under 4 meV more in the first or 8 meV in the second, and that gain is counted. One that runs out of steps may have up to 50 meV left. The size correction (after Kumagai and Oba) uses a static permittivity of 8.7 to 10.7 by axis."], "caution": "Some of these results are doubtful; see the notes after them.", "values": {"host_band_gap_eV": 1.63, "stable_charges": [1, 0, -1], "transition_levels": [{"charges": "+1/0", "above_valence_band_eV": 0.23, "below_conduction_band_eV": 1.4}, {"charges": "0/-1", "above_valence_band_eV": 0.79, "below_conduction_band_eV": 0.84}], "formation_energy_with_fermi_level_at_valence_band_top_eV": {"+1": 0.69, "0": 0.92, "-1": 1.71}, "formation_energy_with_fermi_level_in_mid_gap_eV": 0.9, "growth_for_these_energies": {"favours_the_defect": "most", "chemical_potentials_from_elements_at_0_K_eV": {"As": -0.33, "Se": -0.63}, "in_equilibrium_with": ["solid Rb₂PdSe₂ from the Materials Project", "solid PdAs₂ from the Materials Project", "solid Pd₂As from the Materials Project"]}, "unpaired_electrons": {"+1": 0, "0": 1, "-1": 0}, "capture_of_a_carrier": {"charge_before": 0, "captures": "electron", "zero_phonon_line_eV": 0.84, "relaxation_energy_eV": 0.21, "mean_phonon_energy_meV": 15, "huang_rhys_factor": 14.5, "classical_barrier_to_nonradiative_capture_eV": 0.46, "emission_peak_if_radiative_eV": 0.63, "emission_width_at_300_K_eV": 0.25}}, "structure": {"origin_choice": 2, "cell": {"a": 6.36, "b": 11.051, "c": 26.861}, "sites": [["Rb", "16g", 0.125, 0.125, 0.5502], ["Pd", "8a", 0.125, 0.125, 0.125], ["Pd", "16g", 0.125, 0.125, 0.3746], ["Se", "32h", 0.1217, 0.2914, 0.0637]], "relaxed_in": "r²SCAN+rVV10", "starting_structure": "a calculated one from the Materials Project"}, "ground_state": {"method": "r²SCAN+rVV10", "program": "our DFT code", "energy_above_hull_meV_per_atom": 0, "magnetic_order": "none"}, "notes_on_the_results": {"notes": ["Aligned by the mean electrostatic potential, HSE06's valence-band top lies 0.32 eV below r²SCAN+rVV10's, and its conduction-band bottom 0.27 eV above r²SCAN+rVV10's, whose gap is 1.04 eV with the supercell's settings. Unless it is said below, a deep level stays put while those edges move, so its depth changes by that edge's shift.", "At a charge of −1, it has 3 Pd at 2.44 Å, where Se had 3 Pd at 2.47 Å. At a charge of 0, with one unpaired electron and 77% of the atoms' spin on three Pd, three Se and one As, it has 3 Pd at 2.44 Å, where Se had 3 Pd at 2.47 Å. At a charge of +1, it has 3 Pd at 2.43 Å, where Se had 3 Pd at 2.47 Å.", "At a charge of 0 the defect can capture an electron from the conduction-band bottom, which frees 0.84 eV. The atoms then move, by 3.6 amu^½ Å in mass-weighted distance, and give 0.21 eV to phonons, so the emission peaks at 0.63 eV. Of that relaxation, 0.06 eV is the correction for the cell's size, mostly for the ions' polarisation beyond it. The motion and its forces are only those within the cell. By the forces that set off that motion, the phonons' mean energy is 15 meV, and so the Huang–Rhys factor is 14. That makes the band 0.13 eV wide at half its height in the cold, and 0.25 eV at 300 K. The two states' parabolas cross 0.46 eV up, which is the classical barrier to capture without light. Any error in HSE06's gap passes into these energies. Stiff modes rule the phonons' mean energy, so the Huang–Rhys factor is a lower bound. In our tests in GaN, this method's emission peaks were 0.15 to 0.9 eV too low.", "These further numbers aren't settled. At a charge of 0 the search for a trapped hole found one that is bound by 0.82 eV, but only 18% of it lies on its leading atom. The distortion that traps the hole costs 0.21 eV, so that its light would peak at 0.60 eV.", "The level (+1/0) lies inside r²SCAN's own valence band, and would leave the gap if it moved with that edge to HSE06's. Only the nearest neighbours are listed, so longer bonds may be left out.", "The remaining notes are on the crystal's structure and ground state.", "At its size, the gap in r²SCAN+rVV10 is typically 20 to 40% too narrow, by our tests, and can be under half the real one."]}, "run_times": {"this_property": ["Our DFT code, r²SCAN single point, 2 runs (18 atoms): 17 s (20 k-points) and 32 s (96 k-points) on 4 vCPUs (AMD EPYC).", "Our DFT code, r²SCAN single point with band energies, 3 runs (18 atoms, 20 k-points): from 12 s (bands at 34 k-points) to 15 s (bands at 43 k-points) on 16 vCPUs (AMD EPYC), summing to 40 s.", "Our DFT code, HSE06 single point with band energies (18 atoms, 50 k-points, bands at 4 k-points): 5.9 min on 32 vCPUs (AMD EPYC).", "Our DFT code, r²SCAN single point with band energies (18 atoms, 75 k-points, bands at 4 k-points): 14 s on 4 vCPUs (AMD EPYC).", "Our DFT code, r²SCAN DFPT Γ-point phonons, permittivity and Born charges with their ground state (18 atoms, 75 k-points, further k-points of its own for the field's response): 2.0 min on 16 vCPUs (AMD EPYC).", "pydefect, finite-size charge corrections, 15 runs: 2 to 3 s each on 4 vCPUs, summing to 31 s.", "Its runs, timed or not, include those on the perfect crystal, and any on an element, but not those behind its hull of competing phases."]}}